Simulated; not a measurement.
{"material": "amorphous Hf₆₇Ti₂₃Nb₁₀ oxide", "family": "amorphous high-κ oxides", "design": {"base": "Hf", "second": "Ti", "second_percent": 23, "third": "Nb", "third_percent": 10, "fourth": null, "fourth_percent": 0, "nitrogen": 0}, "nominal_atomic_percent": {"Hf": 21.97, "Nb": 3.28, "O": 67.21, "Ti": 7.54}, "method": "One cell of this glass, which learned potentials quenched from the melt and DFT then relaxed. One cell's values scatter about the glass's. Springs kept the hot anions from pairing. So fast a quench leaves more disorder than a real glass has, and the composition may really crystallise or unmix. VASP then calculated the cells in r²SCAN+rVV10 at one k-point, without spin. A cell counts as relaxed if no force is over 0.15 eV/Å. A learned potential proposes how the ions follow a strain or a field, and directions in which it slides are pinned. That can leave one cell's modulus a fifth too high. The moduli are Voigt's averages, an upper bound. Neighbours are counted within 1.32 times the cation's usual distance to its three nearest anions, and their means are over the cations. The mean bond length averages each kind of bond's median. The formation energy is from the elements' crystals and molecules, whose runs had their own cutoff and k-meshes, with no correction. The electrons' responses are plain r²SCAN's. The spectrum is of independent electrons on a finer mesh, with the empty bands raised by HSE06's shift. Tauc's line is fitted where α is 30,000 to 200,000 per cm, and no gap is given where it ends well below the cells' lowest transitions. The index is at 633 nm, from ε∞ in a finite field, with that spectrum's dispersion.", "check_against_measurements": {"summary": "Against measurements on dense films and bulk glasses of oxides and oxynitrides, this method's mean error, and its root-mean-square error in a change, were: density 1% low and 5% (45 cases); Young's modulus 18% low and 21% (29 cases); index 1% high and 3% (34 cases); dielectric constant κ 3% low and 37% (76 cases); Tauc gap 13% low and 23% (31 cases, and 1 with no value). Over amorphous materials of all sorts, they were 1% high and 2% for 50 bond lengths, and 1% high and 13% for 53 coordination numbers. No formation energy or thermal conductivity was compared.", "properties": {"density": {"bar": "met", "least_change_taken_as_resolved": "12%"}, "Young's modulus": {"bar": "missed, with an error in a change of 21% (23% among films), against a bar of 11% and 64% for predicting no change", "least_change_taken_as_resolved": "26%"}, "refractive index": {"bar": "missed, with an error in a change of 4.1% among films, against a bar of 3.5% and 19% for predicting no change", "least_change_taken_as_resolved": "7%"}, "dielectric constant κ": {"bar": "missed, with an error in a change of 37% (45% among films), against a bar of 15% and 90% for predicting no change", "least_change_taken_as_resolved": "57%"}, "Tauc gap": {"bar": "missed, with an error in a change of 23%, against a bar of 9% and 39% for predicting no change", "least_change_taken_as_resolved": "26%"}, "mean bond length": {"bar": "missed, with an error in a change of 2.7% among films, against a bar of 2% and 22% for predicting no change", "least_change_taken_as_resolved": "4%"}, "mean coordination number": {"bar": "missed, with an error in a change of 13% (15% among films), against a bar of 10% and 69% for predicting no change", "least_change_taken_as_resolved": "17%"}}}, "atoms_in_the_cell": {"Hf": 22, "Nb": 4, "O": 68, "Ti": 7}, "density_g_per_cm3": 7.708, "youngs_modulus_gpa": 133.194, "mean_coordination": 6.455, "mean_bond_length_angstrom": 2.083, "formation_energy_ev_per_atom": -3.501, "static_dielectric_constant": 20.313, "refractive_index": 2.178, "tauc_gap_ev": 3.99, "bulk_modulus_gpa": 120.287, "shear_modulus_gpa": 50.627, "electronic_dielectric_constant": 4.556, "hse06_gap_between_levels_at_gamma_ev": 3.731, "failures": [], "structure_from_the_learned_potential": {"cubic_cell_side_angstrom": 10.727, "positions_angstrom": {"Hf": [[6.314, 5.117, 4.208], [10.168, 0.591, 2.043], [1.903, 2.901, 9.631], [1.616, 7.582, 3.609], [9.477, 2.752, 7.363], [10.147, 10.349, 8.869], [0.309, 5.097, 1.814], [6.707, 8.35, 9.709], [3.543, 3.858, 1.318], [1.851, 7.93, 6.776], [5.013, 6.983, 1.709], [0.605, 6.448, 9.503], [10.54, 8.561, 0.932], [1.536, 4.594, 6.953], [4.354, 9.367, 3.933], [4.801, 3.161, 6.993], [9.087, 3.2, 3.762], [7.85, 8.186, 2.766], [10.541, 10.283, 5.557], [8.14, 5.702, 0.709], [3.101, 4.807, 4.346], [6.963, 0.854, 9.179]], "Nb": [[7.071, 0.716, 5.379], [5.057, 6.533, 6.606], [7.878, 8.42, 6.179], [4.894, 2.034, 3.667]], "O": [[1.901, 6.183, 5.403], [5.237, 5.965, 8.563], [8.365, 4.974, 4.632], [4.803, 3.657, 4.84], [2.869, 2.575, 7.651], [5.894, 8.648, 2.857], [8.126, 9.734, 9.584], [2.818, 8.648, 4.98], [1.106, 9.717, 7.397], [6.863, 1.208, 0.355], [10.657, 6.235, 3.664], [0.383, 3.433, 8.233], [8.405, 10.054, 4.984], [10.517, 8.325, 9.593], [10.436, 0.946, 7.029], [5.523, 9.998, 9.11], [5.356, 1.589, 5.724], [2.354, 7.507, 8.897], [6.922, 6.202, 2.622], [8.886, 1.405, 8.852], [6.929, 10.661, 7.158], [9.295, 9.233, 7.147], [6.412, 0.702, 3.603], [10.288, 4.269, 5.963], [8.776, 2.001, 2.053], [5.968, 2.347, 8.3], [5.744, 9.499, 5.464], [1.984, 3.423, 5.339], [8.253, 2.196, 5.631], [4.003, 8.056, 7.124], [6.245, 4.765, 6.603], [3.65, 10.727, 7.216], [7.745, 6.508, 9.503], [1.616, 0.705, 5.386], [6.553, 6.943, 5.454], [6.504, 7.994, 7.617], [10.214, 1.128, 4.111], [3.657, 4.991, 6.786], [8.654, 7.647, 4.568], [8.979, 9.683, 2.123], [2.149, 5.566, 2.755], [3.489, 7.978, 2.611], [4.479, 6.281, 4.784], [5.105, 2.441, 1.826], [3.697, 2.878, 10.352], [9.096, 4.532, 2.134], [1.503, 3.734, 0.764], [6.91, 3.26, 3.391], [1.34, 1.16, 2.323], [6.967, 7.64, 0.833], [3.795, 0.519, 3.652], [1.311, 0.984, 9.046], [4.744, 7.832, 10.477], [6.952, 4.094, 0.454], [8.669, 6.622, 6.857], [10.013, 5.307, 10.583], [8.332, 4.124, 8.266], [0.403, 8.351, 5.271], [0.793, 9.107, 2.588], [3.055, 2.961, 3.155], [0.305, 3.45, 3.28], [3.857, 5.669, 0.445], [1.051, 6.917, 0.802], [0.528, 6.402, 7.427], [9.282, 7.18, 1.641], [10.518, 10.556, 0.187], [2.151, 4.987, 9.076], [4.732, 5.068, 2.674]], "Ti": [[1.415, 1.999, 3.889], [7.522, 5.589, 7.917], [2.009, 0.814, 7.288], [6.999, 2.611, 1.431], [9.77, 5.999, 5.249], [3.784, 6.522, 9.554], [5.1, 9.709, 7.326]]}}, "structure_relaxed_by_dft": {"cubic_cell_side_angstrom": 10.722, "positions_angstrom": {"Hf": [[6.316, 5.109, 4.2], [10.173, 0.567, 2.056], [1.898, 2.908, 9.629], [1.613, 7.59, 3.61], [9.476, 2.742, 7.356], [10.151, 10.342, 8.873], [0.299, 5.097, 1.817], [6.699, 8.339, 9.71], [3.554, 3.863, 1.307], [1.855, 7.937, 6.772], [5.011, 6.985, 1.707], [0.591, 6.434, 9.489], [10.527, 8.55, 0.919], [1.537, 4.592, 6.94], [4.356, 9.357, 3.925], [4.796, 3.162, 6.986], [9.089, 3.197, 3.764], [7.857, 8.158, 2.757], [10.524, 10.283, 5.556], [8.135, 5.69, 0.701], [3.099, 4.821, 4.33], [6.964, 0.841, 9.177]], "Nb": [[7.059, 0.719, 5.368], [5.061, 6.527, 6.607], [7.863, 8.437, 6.177], [4.877, 2.036, 3.664]], "O": [[1.913, 6.196, 5.389], [5.224, 5.963, 8.567], [8.36, 4.973, 4.631], [4.795, 3.662, 4.836], [2.873, 2.577, 7.646], [5.896, 8.618, 2.861], [8.119, 9.722, 9.575], [2.83, 8.648, 4.983], [1.096, 9.716, 7.396], [6.851, 1.199, 0.365], [10.648, 6.236, 3.677], [0.391, 3.428, 8.219], [8.405, 10.056, 4.971], [10.495, 8.311, 9.577], [10.437, 0.952, 7.024], [5.515, 9.994, 9.11], [5.355, 1.596, 5.725], [2.337, 7.514, 8.896], [6.924, 6.186, 2.614], [8.882, 1.396, 8.842], [6.927, 10.642, 7.147], [9.287, 9.228, 7.142], [6.392, 0.692, 3.593], [10.279, 4.261, 5.959], [8.787, 1.99, 2.056], [5.971, 2.334, 8.283], [5.75, 9.488, 5.459], [1.997, 3.416, 5.333], [8.256, 2.193, 5.626], [3.997, 8.042, 7.131], [6.242, 4.758, 6.607], [3.645, 0.0, 7.216], [7.732, 6.507, 9.493], [1.617, 0.702, 5.391], [6.566, 6.932, 5.464], [6.485, 8.007, 7.615], [10.213, 1.134, 4.116], [3.654, 5.0, 6.774], [8.656, 7.656, 4.571], [8.969, 9.658, 2.098], [2.138, 5.583, 2.746], [3.48, 7.979, 2.61], [4.499, 6.285, 4.774], [5.109, 2.455, 1.829], [3.704, 2.887, 10.331], [9.082, 4.52, 2.136], [1.508, 3.743, 0.76], [6.913, 3.25, 3.398], [1.349, 1.164, 2.324], [6.974, 7.627, 0.834], [3.774, 0.526, 3.691], [1.294, 0.994, 9.042], [4.746, 7.836, 10.48], [6.941, 4.085, 0.447], [8.665, 6.621, 6.868], [10.001, 5.293, 10.578], [8.338, 4.109, 8.288], [0.412, 8.362, 5.268], [0.771, 9.117, 2.593], [3.058, 2.973, 3.144], [0.312, 3.455, 3.283], [3.854, 5.678, 0.446], [1.042, 6.91, 0.777], [0.533, 6.404, 7.409], [9.29, 7.146, 1.646], [10.519, 10.545, 0.189], [2.142, 4.989, 9.064], [4.723, 5.073, 2.677]], "Ti": [[1.422, 2.0, 3.897], [7.528, 5.568, 7.918], [1.997, 0.815, 7.286], [7.014, 2.606, 1.43], [9.753, 5.998, 5.255], [3.768, 6.534, 9.552], [5.095, 9.701, 7.332]]}}, "run_times": ["melt and quench on the learned potential PET-MAD-S 1.6 (with VASP's single points, to correct its pressure), 6 runs (97 to 101 atoms): 5,639 to 9,476 s each on 4 vCPUs (AMD EPYC).", "r²SCAN+rVV10 relaxation in VASP, 6 runs (97 to 101 atoms): 445 to 1,941 s each on 16 vCPUs (AMD EPYC, Intel Xeon).", "r²SCAN response to a field in VASP, 4 runs (97 to 101 atoms): 1,677 to 4,551 s each on 16 vCPUs (AMD EPYC).", "r²SCAN response to a field in VASP (again, by damped steps, as the Born charges had missed their sum rule) (101 atoms): 4,746 s on 16 vCPUs (AMD EPYC).", "r²SCAN+rVV10 force constants in VASP, 4 runs (97 to 101 atoms): 799 to 1,204 s each on 16 vCPUs (AMD EPYC, Intel Xeon).", "r²SCAN+rVV10 elastic constants in VASP, 6 runs (97 to 101 atoms): 1,022 to 4,700 s each on 16 vCPUs (AMD EPYC, Intel Xeon).", "HSE06 levels in VASP, 4 runs (97 to 101 atoms): 208 to 401 s each on 16 vCPUs (AMD EPYC, Intel Xeon).", "r²SCAN optical spectrum in VASP, 4 runs (97 to 101 atoms): 762 to 1,279 s each on 16 vCPUs (AMD EPYC)."]}